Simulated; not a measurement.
{"formula": "BaCaFeF7", "space_group": "P2/c", "property": "Bader charges", "method": {"name": "r²SCAN+U (U = 2.5 eV on Fe), with Bader's analysis of the density", "program": "our DFT code", "known_error": "In our tests on over 100 crystals, our DFT code's and VASP's mean charges of an element differed by 0.01 e in the median, and by about 0.3 e at most, in perchlorates, where our DFT code's match a calculation with all the electrons."}, "notes": ["Sites are numbered by element in the order of the structure's list, and are given only where an element's atoms differ by 0.05 e or more.", "A Bader charge is not an oxidation state: in a salt it's usually smaller, and in an alloy it also counts how the atoms share the space.", "Our own script averages the atoms' charges, and gives any maximum of the density on a bond between two like atoms of a non-metal or metalloid to those atoms.", "The remaining notes are on the crystal's structure and ground state.", "In our tests on five chlorides and bromides, the gap in r²SCAN with a U was up to 1.5 eV too narrow. We have tested no fluoride, whose gap may be several eV too narrow.", "r²SCAN+U can choose the wrong magnetic order, or give one to a crystal that really has none."], "structure": {"cell": {"a": 5.428, "b": 5.435, "c": 19.715, "beta": 103.71}, "sites": [["Ba", "4g", 0.1785, 0.2398, 0.4309], ["Ca", "2e", 0, 0.6798, 0.25], ["Ca", "2f", 0.5, 0.2099, 0.25], ["Fe", "4g", 0.3244, 0.2265, 0.6193], ["F", "4g", 0.0035, 0.2846, 0.9439], ["F", "4g", 0.1496, 0.0207, 0.6777], ["F", "4g", 0.24, 0.3795, 0.3102], ["F", "4g", 0.2474, 0.4971, 0.6756], ["F", "4g", 0.3412, 0.0631, 0.0632], ["F", "4g", 0.3696, 0.1218, 0.8146], ["F", "4g", 0.4778, 0.4061, 0.5596]], "relaxed_in": "r²SCAN+U (U = 2.5 eV on Fe)", "starting_structure": "a guess, made by putting other elements into another crystal's structure, and relaxing or resizing it with learned potentials"}, "values": {"mean_charges_e": {"Ba": 1.76, "Ca": 1.7, "Fe": 2.12, "F": -0.8}, "charges_of_unlike_sites_e": {"F1": -0.79, "F2": -0.81, "F3": -0.83, "F4": -0.8, "F5": -0.79, "F6": -0.8, "F7": -0.76}, "mean_basin_volumes_Å3": {"Ba": 23.7, "Ca": 11.3, "Fe": 7.1, "F": 14.2}}, "ground_state": {"method": "r²SCAN+U", "program": "our DFT code", "energy_above_hull_meV_per_atom": 3, "magnetic_order": "antiferromagnetic"}, "run_times": {"this_property": ["Our DFT code, r²SCAN+U single point with Bader charges (40 atoms, 80 k-points, spin-polarised): 2.0 min on 16 vCPUs (AMD EPYC)."]}}